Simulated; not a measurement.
{"formula": "AgSbBr6", "space_group": "P4_2/m", "property": "electric field gradients and quadrupole couplings", "method": {"name": "r²SCAN+rVV10", "program": "dft", "known_error": "In our tests on 74 crystals, 83 quadrupole couplings of various elements lay typically 10% from the measured ones, and within 25% four times in five, though small ones can be far off."}, "notes": ["The gradients are for atoms at rest. Vzz is the tensor's principal value of largest size. A coupling is the size of eQVzz/h, for the isotope's tabulated quadrupole moment Q (Stone, IAEA, INDC(NDS)-0833, 2021). A site's number counts its element's sites in the structure's order.", "Spin–orbit coupling is left out, which can move the gradients at and beside Sb. In our tests it moved some heavy elements' by next to nothing, and Bi's in Bi₂Se₃ by over half.", "The remaining notes are on the crystal's structure and ground state.", "r²SCAN+rVV10 puts Cu's and Ag's filled d levels too high, so such a compound's gap is typically 1 to 2 eV too narrow, and can close."], "structure": {"cell": {"a": 6.428, "c": 11.467}, "sites": [["Ag", "2e", 0, 0, 0.25], ["Sb", "2c", 0, 0.5, 0], ["Br", "4j", 0.2485, 0.1893, 0], ["Br", "8k", 0.2269, 0.6732, 0.1608]], "relaxed_in": "r²SCAN+rVV10", "starting_structure": "a guess, made by putting other elements into another crystal's structure, and relaxing or resizing it with learned potentials"}, "values": {"sites": {"Ag": {"Vzz_1e21_V_per_m2": 4.35, "asymmetry": 0.0}, "Sb": {"Vzz_1e21_V_per_m2": -3.61, "asymmetry": 0.04, "isotope": "121Sb", "quadrupole_coupling_size_MHz": 47.4, "highest_NQR_line_MHz": 14.2}, "Br1": {"Vzz_1e21_V_per_m2": 56.2, "asymmetry": 0.06, "Vzz_axis": "at right angles to c (towards a neighbouring Sb)", "isotope": "79Br", "quadrupole_coupling_size_MHz": 420, "highest_NQR_line_MHz": 210}, "Br2": {"Vzz_1e21_V_per_m2": 48.5, "asymmetry": 0.34, "Vzz_axis": "towards a neighbouring Sb", "isotope": "79Br", "quadrupole_coupling_size_MHz": 362, "highest_NQR_line_MHz": 185}}}, "ground_state": {"method": "r²SCAN+rVV10", "program": "dft", "energy_above_hull_meV_per_atom": 0, "magnetic_order": "none"}, "notes_on_the_results": {"notes": ["By Löwdin's projections, Br1's p orbital along the axis of Vzz holds 1.43 electrons, and the two across it 1.94 each on average; Br2's p orbital along the axis of Vzz holds 1.47 electrons, and the two across it 1.92 each on average. These counts move charge from anions to cations, so they compare only between sites with like neighbours, and to about 0.03 electron. In our tests such counts followed large changes of a gradient, but not always those of about 10%."]}, "run_times": {"this_property": ["r²SCAN+rVV10 single point with electric field gradients (16 atoms, 96 k-points): 8 s on 16 vCPUs (AMD EPYC).", "r²SCAN+rVV10 single point (16 atoms, 96 k-points): 6 s on 16 vCPUs (AMD EPYC).", "Together these used 3.7 vCPU-minutes."]}}